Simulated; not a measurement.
{"formula": "BaSrAuGe2Si", "space_group": "Fmmm", "property": "surface energy and work function", "of": {"face": "(0 0 1)", "termination": "half a plane of Ba, with 2 Ge at 1.27 Å beneath it as cut"}, "method": {"name": "r²SCAN on a slab", "program": "dft", "known_error": "In our r²SCAN tests, work functions were 0.2 eV too low on average and up to 0.7 (37 faces of 16 crystals), and five elements' mean surface energies within 21% of measurement; compounds' are untested."}, "notes": ["The surface stress is rough: in our test on one face of a metal, it went from 0.8 to 1.9 N/m with the mesh and the thickness.", "The cut leaves half of one plane on each side, and a face that ends in a whole plane can have very different values.", "The cut breaks 19.2 Ba–Ge (3.46 to 3.50 Å), 4.8 Ba–Au (3.55 Å), 4.8 Ba–Si (3.45 Å) and 4.8 Ge–Ge (2.54 Å) bonds per nm², for the two new faces together.", "The slab is bare and stoichiometric. A learned potential (PET-OMat) chose its cut and starting positions, from which r²SCAN relaxed it. A reconstruction may have been missed, and no other thickness was tried.", "The values leave out spin–orbit coupling."], "caution": "Some of these results are doubtful; see the notes after them.", "structure": {"cell": {"a": 8.629, "b": 9.68, "c": 14.914}, "sites": [["Ba", "8h", 0, 0.2498, 0], ["Sr", "8f", 0.25, 0.25, 0.25], ["Au", "8i", 0, 0, 0.1744], ["Ge", "16n", 0.2454, 0, 0.415], ["Si", "8i", 0, 0, 0.3352]], "relaxed_in": "r²SCAN", "starting_structure": "a calculated one from the Open Quantum Materials Database", "slab": {"atoms": 48, "thickness_A": 14.9, "surface_cell": {"a": 8.63, "b": 9.68, "gamma": 90.0}}}, "values": {"surface_energy_J_per_m2": 0.92, "work_function_eV": 2.27, "tensile_surface_stress_averaged_over_directions_N_per_m": 0.8, "outer_atoms_move_out_from_slab_middle_A": {"Ba": 0.03}}, "ground_state": {"method": "r²SCAN", "program": "dft", "energy_above_hull_meV_per_atom": 8, "magnetic_order": "none"}, "notes_on_the_results": {"notes": ["Those differ slightly, which adds to the error of any difference between the runs, and can by itself fail a check."]}, "run_times": {"this_property": ["The learned potential PET-OMat, first guess at the structure, which DFT may not use (12 atoms): 7 s on 4 vCPUs (Intel Xeon).", "The learned potential PET-OMat, screening and relaxations of candidate slabs, 3 runs (at most 112 atoms): from 29 s (1 face) to 4.5 min (13 faces) on 16 vCPUs, summing to 5.6 min.", "r²SCAN relaxation in a fixed cell, 3 runs (cell with vacuum): from 41 s (36 atoms, 25 k-points, 5 steps) to 54 s (24 atoms, 30 k-points, 6 steps) on 16 vCPUs (AMD EPYC), summing to 2.3 min.", "r²SCAN single point, 5 runs: from 15 s (12 atoms, 686 k-points) to 55 s (48 atoms, 42 k-points, cell with vacuum) on 16 vCPUs (AMD EPYC), summing to 3.2 min.", "r²SCAN single point (36 atoms, 49 k-points, cell with vacuum): 2.0 min on 16 vCPUs (AMD EPYC).", "Together these used 3.5 vCPU-hours.", "These runs were for 3 cuts of its faces together."]}}